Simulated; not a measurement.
{"formula": "Mn6CoPt", "space_group": "P4/mmm", "property": "magnetic moments under pressure", "method": {"name": "r²SCAN, from cells of slightly less and more volume with the shape and atoms relaxed, at 0 K", "program": "dft", "known_error": "In our tests of r²SCAN on three strongly magnetic metals, the net moment's fall with pressure was within 12% of the measured one in two of them, but three times too small in YFe₂, and in 29 crystals whose d ln m/d ln V was 1 or more, another meta-GGA found no magnetic order in half, and typically differed by a factor of two in the rest."}, "notes": ["r²SCAN can give V, Cr or Mn moments that are too large, or that the real metal lacks, and may then make it far too soft. In one test, on ten metals in which a third or more of the atoms were of those elements and had at least 1 μB, three bulk moduli were 24 to 43% below the measured ones, and the rest within 18%.", "The values leave out spin–orbit coupling.", "The remaining notes are on the crystal's structure and ground state.", "r²SCAN puts the magnetic metals Cr, Fe and Co too low in energy beside many of their compounds, so one that has been made can seem unstable, most of all where that element is among its competing phases.", "r²SCAN can give a metal moments that are too large, or that the real one lacks, and can choose the wrong order.", "r²SCAN's large moments on Mn made several metals' volumes over 5% too large in our tests."], "structure": {"cell": {"a": 3.815, "c": 7.399}, "sites": [["Mn", "1a", 0, 0, 0], ["Mn", "1b", 0, 0, 0.5], ["Mn", "4i", 0, 0.5, 0.2356], ["Co", "1c", 0.5, 0.5, 0], ["Pt", "1d", 0.5, 0.5, 0.5]], "relaxed_in": "r²SCAN", "starting_structure": "a calculated one from the Open Quantum Materials Database"}, "values": {"log_moment_slope_with_log_volume": 0.7, "hydrostatic_bulk_modulus_GPa": 122}, "ground_state": {"method": "r²SCAN", "program": "dft", "energy_above_hull_meV_per_atom": 74, "magnetic_order": "ferrimagnetic"}, "notes_on_the_results": {"notes": ["With 2% less and more volume (steps of 0.02 in ln V), and the shape and atoms relaxed, in the same magnetic order, the pressure changes by +2.58 and −2.32 GPa, which is a bulk modulus of 122 GPa. Each 1% of volume changes a by 0.32% and c by 0.36%.", "The integral of the spin density's size, which is 2.99 μB per atom, changes by −1.42% when squeezed and by +1.40% when stretched, so d ln m/d ln V is 0.70. The net moment changes by −0.056 and +0.057 μB per formula unit."]}, "run_times": {"this_property": ["r²SCAN relaxation in a fixed cell, 7 runs (8 atoms, 810 k-points, spin-polarised): from 12 s (1 step) to 19 s (3 steps) on 16 vCPUs (AMD EPYC), summing to 1.8 min."]}}